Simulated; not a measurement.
{"material": "YRh₅ on InP(001)", "family": "metallic compounds on III–V and II–VI semiconductors", "design": {"semiconductor": "InP", "face": "(001)", "contact": "YRh5"}, "name": "YRh₅ on InP(001)", "semiconductor": "InP", "semiconductor_face": "(001)", "contact": "YRh5", "contact_structure": "relaxed from COD 1523668", "contact_space_group": "P6/mmm", "spin": "none, so any magnetic order is left out", "terminating_element": null, "segregated_element": null, "method": "Periodic cells of alternating semiconductor and contact, each with two interfaces and its own orientation of the contact, which takes the strain. The learned potential PET-MAD chose each cell's endings and arrangement. Our DFT code then relaxed all but the semiconductor's middle in r²SCAN (PAW, 480 eV). A barrier joins r²SCAN's Fermi level to the bulk's HSE06 band edges through the electrostatic potential in that middle, with spin–orbit coupling in the valence edge. It and the interface energy are means of the cell's two interfaces. The interface energy is against the bulk semiconductor and a bulk supercell of the strained contact that is free to distort, at the chemical potentials given, which are in the middle of any range that is left free, and against the pure element for any added atoms. That supercell has the area in which the cell was searched, and is at least 8 Å thick. The interface energy with no reservoir has each cell at the potentials that favour it least, of those that the two crystals allow. A relaxation has settled once its forces are under 0.12 eV/Å and the next step promises under 0.03 eV, or once they are under 0.35 eV/Å and two steps have gained under 0.03 eV.", "check_against_measurements": {"summary": "This method failed its comparison with measurements on such contacts. Against 47 published barriers of cleanly laid contacts on III–V crystals, nearly all pure metals and two on an antimony-covered face, it was 0.30 eV off (root mean square), and 0.19 eV too low on average. The difference between two contacts on one crystal was 0.22 eV off, which is worse than the 0.17 eV of predicting none, though the difference between two semiconductors under one metal did beat that. These compounds, the ordered alloys and interface energies are unchecked. So these values are this method's, and aren't known to be a real contact's.", "properties": {}}, "notes": ["every interface is clean and at 0 K; the search lets the outer 3 to 4 Å of each crystal mix, which for a reactive metal can take up most or all of the contact, as that may be only 11 Å thick", "the search is short and can miss the lowest arrangement, and the barriers have no image lowering or band bending", "the k-mesh is shifted to leave out the zone's centre, so states at a band's very edge aren't sampled; a negative barrier means that the Fermi level lies in the band, and its size is rough", "VASP supplied the band edges' small steps from the k-mesh to the true extrema, and the spin–orbit shift"], "caution": "Some of these results are doubtful; see the notes after them.", "electron_barrier_eV": 0.13, "hole_barrier_eV": 1.2, "hse06_band_gap_eV": 1.34, "interface_energy_J_per_m2": -1.39, "interface_energy_with_no_reservoir_J_per_m2": -0.84, "values_are": "means over the cells", "cells_without_a_result": 0, "barrier_standard_error_eV": 0.14, "barrier_standard_error_is": "from the 0.14 eV by which such a contact's cells usually scatter", "chemical_potentials_against_the_elements_eV": {"In": -0.38, "P": -0.38, "Y": -0.98, "Rh": -0.2}, "cells": [{"contact_face": "(11-21)", "contact_strains_percent": [4.0, -6.9], "area_angstrom2": 87.1, "formula": "In40P45Rh54Y15", "electron_barrier_eV": 0.13, "hole_barrier_eV": 1.2, "interface_energy_J_per_m2": -1.39, "depth_of_the_deepest_atom_whose_bonding_differs_from_the_bulks_angstrom": 4.4, "k_mesh": [4, 4, 1], "largest_force_eV_per_angstrom": 0.089, "relaxation_settled": true, "thickest_mixed_layer_angstrom": 4.2, "contact_atoms": 69, "contact_atoms_over_3.6_angstrom_from_the_semiconductors": 24, "structure_from_the_learned_potential": {"lattice_angstrom": [[4.174, 8.349, 0.0], [-8.349, 4.174, 0.0], [1.297, -0.244, 36.764]], "species": ["Y", "Y", "Rh", "Rh", "Rh", "Rh", "Rh", "Rh", "Rh", "Rh", "P", "P", "Y", "P", "Y", "P", "Rh", "P", "Rh", "Rh", "Rh", "Rh", "Rh", "Rh", "Rh", "Rh", "In", "In", "In", "In", "In", "Rh", "Y", "P", "P", "P", "P", "P", "In", "In", "In", "In", "In", "P", "P", "P", "P", "P", "In", "In", "In", "In", "In", "P", "P", "P", "P", "P", "In", "In", "In", "In", "In", "P", "P", "P", "P", "P", "In", "In", "In", "In", "In", "P", "P", "P", "P", "P", "In", "In", "In", "In", "In", "P", "P", "P", "P", "P", "In", "In", "In", "In", "In", "P", "P", "P", "P", "In", "P", "In", "Y", "In", "In", "In", "Rh", "Y", "Rh", "Rh", "Rh", "P", "Rh", "Y", "Rh", "P", "P", "Rh", "Y", "P", "P", "Rh", "Rh", "Rh", "Rh", "Rh", "Rh", "Rh", "Y", "Y", "Rh", "Rh", "Y", "Y", "Rh", "Rh", "Rh", "Rh", "Rh", "Rh", "Rh", "Rh", "Rh", "Rh", "Y", "Y", "Rh", "Rh", "Rh", "Rh", "Rh", "Rh", "Rh", "Rh", "Rh", "Rh"], "cartesian_positions_angstrom": [[-0.159, 6.906, -15.463], [-6.077, 5.017, -15.509], [-2.887, 1.611, -15.064], [-4.795, 8.174, -14.972], [-3.267, 6.069, -15.062], [-3.635, 10.541, -14.862], [-1.13, 10.667, -15.067], [-1.57, 4.093, -14.987], [2.518, 7.747, -14.472], [1.02, 3.694, -14.853], [-3.743, 3.856, -14.208], [0.724, 8.532, -13.281], [-0.547, 1.726, -13.311], [-0.2, 4.851, -13.284], [-2.761, 8.483, -13.142], [-5.796, 7.264, -13.133], [2.256, 5.41, -12.854], [-4.443, 11.192, -12.735], [-4.716, 5.344, -12.724], [-2.278, 11.498, -12.488], [-3.749, 2.227, -12.519], [-0.486, 6.879, -12.36], [-2.194, 4.432, -12.336], [0.575, 3.534, -11.574], [2.183, 8.115, -11.544], [-5.102, 7.581, -10.963], [-6.694, 5.332, -10.76], [-2.674, 6.391, -10.553], [-1.086, 9.933, -10.533], [-1.745, 2.386, -10.468], [0.855, 6.027, -10.31], [-4.181, 4.03, -10.273], [-4.235, 10.352, -10.011], [-6.087, 8.386, -9.022], [2.204, 8.345, -9.102], [-2.197, 4.343, -8.849], [-6.329, 3.702, -8.849], [-2.144, 8.312, -8.848], [0.08, 8.305, -7.481], [-4.224, 4.095, -7.349], [-4.192, 8.377, -7.23], [-0.01, 0.105, -7.372], [0.062, 4.171, -7.506], [-4.158, 2.006, -5.911], [-4.193, 6.221, -5.913], [-4.187, 10.524, -5.872], [0.002, 2.149, -5.921], [0.019, 6.238, -5.953], [2.087, 6.262, -4.428], [-2.087, 2.087, -4.428], [-2.087, 6.262, -4.428], [-2.087, 10.436, -4.428], [-6.262, 6.262, -4.428], [2.087, 8.349, -2.952], [-2.087, 4.174, -2.952], [-2.087, 8.349, -2.952], [-6.262, 4.174, -2.952], [2.087, 4.174, -2.952], [-4.174, 8.349, -1.476], [0.0, 0.0, -1.476], [0.0, 4.174, -1.476], [0.0, 8.349, -1.476], [-4.174, 4.174, -1.476], [-4.174, 10.436, 0.0], [0.0, 2.087, 0.0], [0.0, 6.262, 0.0], [-4.174, 2.087, 0.0], [-4.174, 6.262, 0.0], [-2.087, 6.262, 1.476], [-2.087, 10.436, 1.476], [-6.262, 6.262, 1.476], [2.087, 6.262, 1.476], [-2.087, 2.087, 1.476], [-2.087, 8.349, 2.952], [-6.262, 4.174, 2.952], [2.087, 4.174, 2.952], [2.087, 8.349, 2.952], [-2.087, 4.174, 2.952], [0.0, 4.174, 4.428], [0.0, 8.349, 4.428], [-4.174, 4.174, 4.428], [-4.174, 8.349, 4.428], [0.0, 0.0, 4.428], [-0.041, 6.294, 5.919], [-4.145, 2.092, 6.014], [-4.149, 6.257, 5.874], [-4.228, 10.433, 5.884], [-0.06, 2.067, 5.921], [-6.259, 5.981, 7.261], [2.011, 6.22, 7.411], [-2.015, 2.259, 7.545], [-2.123, 6.543, 7.417], [-2.185, 10.333, 7.353], [-6.258, 8.107, 8.547], [-6.314, 4.051, 8.976], [-2.093, 8.498, 9.174], [-2.162, 4.562, 9.003], [3.311, 7.13, 9.774], [-1.424, 1.496, 10.013], [0.323, 7.265, 10.079], [-0.198, 10.404, 10.084], [0.244, 3.656, 10.199], [-4.254, 5.078, 10.348], [-4.829, 8.167, 10.659], [-1.388, 5.615, 11.133], [-7.406, 4.856, 11.5], [1.801, 8.766, 11.814], [2.636, 6.15, 12.245], [-4.405, 6.256, 12.578], [0.475, 5.402, 12.654], [-4.986, 3.411, 12.546], [-1.852, 3.211, 12.577], [1.509, 3.454, 12.636], [-0.002, 9.731, 12.917], [-2.283, 6.173, 13.219], [-0.366, 7.479, 13.146], [-3.136, 9.284, 13.109], [3.305, 7.992, 13.551], [-6.189, 5.74, 13.961], [-0.105, 1.77, 14.193], [1.6, 9.185, 14.625], [-0.781, 4.96, 14.588], [-2.932, 11.908, 14.503], [-5.137, 7.536, 14.95], [-1.016, 9.786, 14.96], [-2.317, 7.234, 15.155], [1.819, 6.306, 15.317], [-3.997, 4.434, 15.228], [-3.443, 9.421, 15.902], [-1.516, 2.929, 16.058], [-0.991, 8.123, 17.544], [-7.142, 5.99, 16.773], [-5.534, 8.847, 17.358], [-3.696, 2.145, 17.188], [2.418, 8.911, 17.193], [-3.956, 6.946, 17.134], [-4.316, 11.246, 17.409], [-2.039, 5.337, 17.026], [0.296, 4.596, 17.172], [-1.863, 11.351, 16.849], [1.557, 6.685, 18.434], [-4.269, 4.531, 18.15], [-3.974, 9.562, 19.614], [-1.711, 3.164, 19.152], [-0.756, 5.844, 19.295], [-6.804, 4.232, 18.98], [-1.053, 10.654, 19.429], [1.239, 4.278, 19.596], [1.01, 9.128, 19.435], [-5.582, 6.568, 19.144], [-3.112, 6.617, 19.569], [3.359, 8.164, 19.759], [-1.235, 8.22, 20.546], [0.722, 1.793, 20.575]]}, "structure_relaxed_in_r2scan": {"lattice_angstrom": [[4.174, 8.349, 0.0], [-8.349, 4.174, 0.0], [1.318, -0.211, 36.771]], "species": ["Y", "Y", "Rh", "Rh", "Rh", "Rh", "Rh", "Rh", "Rh", "Rh", "P", "P", "Y", "P", "Y", "P", "Rh", "P", "Rh", "Rh", "Rh", "Rh", "Rh", "Rh", "Rh", "Rh", "In", "In", "In", "In", "In", "Rh", "Y", "P", "P", "P", "P", "P", "In", "In", "In", "In", "In", "P", "P", "P", "P", "P", "In", "In", "In", "In", "In", "P", "P", "P", "P", "P", "In", "In", "In", "In", "In", "P", "P", "P", "P", "P", "In", "In", "In", "In", "In", "P", "P", "P", "P", "P", "In", "In", "In", "In", "In", "P", "P", "P", "P", "P", "In", "In", "In", "In", "In", "P", "P", "P", "P", "In", "P", "In", "Y", "In", "In", "In", "Rh", "Y", "Rh", "Rh", "Rh", "P", "Rh", "Y", "Rh", "P", "P", "Rh", "Y", "P", "P", "Rh", "Rh", "Rh", "Rh", "Rh", "Rh", "Rh", "Y", "Y", "Rh", "Rh", "Y", "Y", "Rh", "Rh", "Rh", "Rh", "Rh", "Rh", "Rh", "Rh", "Rh", "Rh", "Y", "Y", "Rh", "Rh", "Rh", "Rh", "Rh", "Rh", "Rh", "Rh", "Rh", "Rh"], "cartesian_positions_angstrom": [[-0.128, 6.788, -15.482], [-6.072, 5.0, -15.44], [-2.915, 1.577, -15.052], [-4.738, 8.147, -14.974], [-3.222, 6.025, -15.031], [-3.618, 10.515, -14.902], [-1.108, 10.714, -15.109], [-1.505, 4.091, -14.983], [2.532, 7.728, -14.493], [1.082, 3.647, -14.838], [-3.674, 3.81, -14.17], [0.706, 8.505, -13.32], [-0.597, 1.73, -13.305], [-0.152, 4.801, -13.281], [-2.65, 8.544, -13.142], [-5.698, 7.295, -13.106], [2.301, 5.394, -12.879], [-4.433, 11.184, -12.787], [-4.637, 5.351, -12.713], [-2.284, 11.551, -12.546], [-3.776, 2.182, -12.512], [-0.449, 6.834, -12.382], [-2.14, 4.375, -12.343], [0.634, 3.529, -11.566], [2.14, 8.06, -11.559], [-5.039, 7.535, -10.938], [-6.641, 5.318, -10.794], [-2.556, 6.424, -10.576], [-1.121, 10.148, -10.446], [-1.723, 2.375, -10.43], [0.8, 6.031, -10.268], [-4.004, 4.116, -10.27], [-4.3, 10.372, -9.999], [-6.156, 8.379, -9.048], [2.207, 8.357, -9.102], [-2.135, 4.391, -8.794], [-6.372, 3.779, -8.81], [-2.141, 8.37, -8.888], [0.081, 8.334, -7.504], [-4.208, 4.124, -7.364], [-4.198, 8.37, -7.282], [-0.042, 0.067, -7.333], [0.073, 4.144, -7.461], [-4.168, 2.03, -5.915], [-4.2, 6.244, -5.908], [-4.193, 10.48, -5.861], [-0.003, 2.129, -5.891], [0.022, 6.257, -5.959], [2.087, 6.262, -4.428], [-2.087, 2.087, -4.428], [-2.087, 6.262, -4.428], [-2.087, 10.436, -4.428], [-6.262, 6.262, -4.428], [2.087, 8.349, -2.952], [-2.087, 4.174, -2.952], [-2.087, 8.349, -2.952], [-6.262, 4.174, -2.952], [2.087, 4.174, -2.952], [-4.174, 8.349, -1.476], [0.0, 0.0, -1.476], [0.0, 4.174, -1.476], [0.0, 8.349, -1.476], [-4.174, 4.174, -1.476], [-4.174, 10.436, 0.0], [0.0, 2.087, 0.0], [0.0, 6.262, 0.0], [-4.174, 2.087, 0.0], [-4.174, 6.262, 0.0], [-2.087, 6.262, 1.476], [-2.087, 10.436, 1.476], [-6.262, 6.262, 1.476], [2.087, 6.262, 1.476], [-2.087, 2.087, 1.476], [-2.087, 8.349, 2.952], [-6.262, 4.174, 2.952], [2.087, 4.174, 2.952], [2.087, 8.349, 2.952], [-2.087, 4.174, 2.952], [0.0, 4.174, 4.428], [0.0, 8.349, 4.428], [-4.174, 4.174, 4.428], [-4.174, 8.349, 4.428], [0.0, 0.0, 4.428], [-0.048, 6.29, 5.92], [-4.132, 2.092, 5.999], [-4.144, 6.254, 5.88], [-4.234, 10.43, 5.865], [-0.05, 2.066, 5.916], [-6.256, 6.006, 7.282], [2.017, 6.267, 7.421], [-2.006, 2.265, 7.559], [-2.124, 6.542, 7.446], [-2.17, 10.357, 7.333], [-6.285, 8.137, 8.563], [-6.29, 4.062, 8.969], [-2.122, 8.508, 9.126], [-2.132, 4.538, 9.02], [3.499, 7.088, 9.7], [-1.414, 1.424, 10.001], [0.408, 7.23, 10.025], [-0.215, 10.35, 10.06], [0.217, 3.638, 10.219], [-4.21, 4.997, 10.415], [-4.855, 8.134, 10.669], [-1.386, 5.643, 11.101], [-7.421, 4.872, 11.513], [1.706, 8.808, 11.81], [2.644, 6.192, 12.15], [-4.479, 6.283, 12.586], [0.495, 5.479, 12.604], [-5.028, 3.435, 12.562], [-1.824, 3.212, 12.642], [1.415, 3.49, 12.732], [-0.064, 9.75, 12.908], [-2.324, 6.204, 13.171], [-0.417, 7.502, 13.144], [-3.175, 9.281, 13.092], [3.283, 8.002, 13.503], [-6.223, 5.737, 13.999], [-0.133, 1.704, 14.283], [1.566, 9.157, 14.608], [-0.771, 5.02, 14.557], [-2.992, 11.852, 14.527], [-5.137, 7.506, 14.976], [-1.01, 9.813, 14.932], [-2.413, 7.187, 15.14], [1.836, 6.287, 15.252], [-4.043, 4.472, 15.222], [-3.453, 9.436, 15.848], [-1.519, 2.959, 16.02], [-1.019, 8.133, 17.518], [-7.076, 6.072, 16.846], [-5.576, 8.911, 17.268], [-3.668, 2.157, 17.146], [2.459, 8.929, 17.162], [-3.948, 7.043, 17.238], [-4.3, 11.253, 17.391], [-2.076, 5.348, 16.965], [0.248, 4.607, 17.15], [-1.844, 11.354, 16.85], [1.59, 6.683, 18.449], [-4.264, 4.554, 18.138], [-4.008, 9.548, 19.568], [-1.783, 3.222, 19.225], [-0.701, 5.875, 19.286], [-6.812, 4.229, 18.961], [-1.025, 10.689, 19.398], [1.238, 4.198, 19.522], [1.014, 9.12, 19.396], [-5.506, 6.511, 19.298], [-3.048, 6.601, 19.589], [3.356, 8.187, 19.742], [-1.171, 8.214, 20.52], [0.724, 1.756, 20.595]]}}], "notes_on_the_results": {"notes": ["in cell 1 the two interfaces together are rich in the semiconductor's anions, as the search could choose among a face's endings and add atoms; a real contact with fewer to draw on could have another barrier", "at this strain the contact's ideal crystal is unstable, and distorts in the cell as it does in the bulk; the interface energy is rough, since a thin film needn't distort just as that bulk does, and each 0.03 eV an atom between them is worth about 0.2 J/m², or 14% of the interface energy", "in its cell the two crystals have mixed, so the interface isn't abrupt: the barrier there is that of the mixed layer found, and not of the contact's own crystal and face, and the interface energy includes the heat of that reaction, as far as this thin cell and short search let it go", "the search could add or remove atoms at the chemical potentials given, as if from a reservoir, and the interface energy includes what that gained; had the two crystals been their only source, with pure elements left over, the same cells would give −0.84 J/m², or less if those elements reacted in turn"]}, "run_times": ["structure search with the learned potential PET-MAD (154 atoms): 1,037 s on 16 vCPUs (AMD EPYC).", "r²SCAN relaxation in our DFT code (154 atoms): 231 s on 16 vCPUs (AMD EPYC).", "r²SCAN single point in our DFT code (154 atoms): 248 s on 60 vCPUs (AMD EPYC).", "relaxation of the strained bulk contact with the learned potential PET-MAD (6 atoms): 12 s on 4 vCPUs (Intel Xeon).", "relaxations of a shaken bulk supercell with the learned potential PET-MAD (48 atoms): 36 s on 16 vCPUs (Intel Xeon).", "r²SCAN relaxation of a bulk supercell of the contact in our DFT code (48 atoms): 75 s on 16 vCPUs (AMD EPYC).", "r²SCAN single point of a bulk supercell of the contact in our DFT code, 2 runs (48 atoms): 23 to 51 s each on 16 vCPUs (AMD EPYC).", "r²SCAN single points of the bulk references in our DFT code (6 atoms): 10 s on 16 vCPUs (Intel Xeon)."]}